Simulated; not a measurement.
{"material": "amorphous C₅₉H₂₀Si₁₁O₁₀ at 2.711 g/cm³", "family": "covalent amorphous films", "design": {"base": "C", "second": "H", "second_percent": 20, "third": "O", "third_percent": 10, "fourth": "Si", "fourth_percent": 11, "packing": 99}, "nominal_atomic_percent": {"C": 59.0, "H": 20.0, "O": 10.0, "Si": 11.0}, "method": "Learned potentials (NEPs) cooled 6 melts of about 118 atoms (starting temperature 4000 K) at 35 to 140 K/ps, at the design's density. Of several coolings of each, the amorphous one of lowest energy was annealed by the learned potential PET-MAD. The amorphous ones were 5 from NEP89. r²SCAN+rVV10 then relaxed each glass's atoms at 0 K. Springs hindered gas molecules from forming while it was hot, and where there is Si they also hinder any O from bonding to C or H. The density is an input. So fast a quench leaves far more dangling bonds than a real film has, and the composition may really crystallise or unmix. VASP then calculated the cells in r²SCAN+rVV10 at one k-point, without spin. A learned potential proposes how the ions follow a strain or a field, and directions in which it slides are pinned. That can leave one cell's modulus a fifth too high. The moduli are Voigt's averages, an upper bound. Neighbours are counted within 0.4 Å of the sum of their covalent radii but not across four-membered rings, and their means are over the atoms other than hydrogen. The mean bond length averages each kind of bond's median, and leaves out bonds to hydrogen. The formation energy is from the elements' crystals and molecules, with no correction. The electrons' responses are plain r²SCAN's. The spectrum is of independent electrons on a finer mesh, with the empty bands raised by HSE06's shift. The index is at 633 nm, from ε∞ in a finite field, with that spectrum's dispersion.", "check_against_measurements": {"summary": "Against measurements on deposited films, at their measured densities, this method's mean error, and its root-mean-square error in a change, were: Young's modulus 15% high and 31% (9 cases, and 4 with no value); index 31% high and 76% (10 cases, and 7 with no value); dielectric constant κ 4% low and 23% (13 cases, and 1 with no value). Over amorphous materials of all sorts, they were 1% high and 2% for 50 bond lengths, and 1% high and 13% for 53 coordination numbers. The index did no better than predicting no change. No formation energy or thermal conductivity was compared.", "properties": {"Young's modulus": {"bar": "missed, with an error in a change of 31%, against a bar of 22% and 143% for predicting no change", "least_change_taken_as_resolved": "37%"}, "dielectric constant κ": {"bar": "missed, with an error in a change of 23%, against a bar of 15% and 40% for predicting no change", "least_change_taken_as_resolved": "27%"}, "mean bond length": {"bar": "missed, with an error in a change of 2.7% among films, against a bar of 2% and 22% for predicting no change", "least_change_taken_as_resolved": "4%"}, "mean coordination number": {"bar": "missed, with an error in a change of 13% (15% among films), against a bar of 10% and 69% for predicting no change", "least_change_taken_as_resolved": "17%"}}, "failed": {"refractive index": "an error in a change of 76%, against a bar of 3.5% and 18% for predicting no change"}}, "caution": "Some of these results are doubtful; see the notes after them.", "density_g_per_cm3": {"mean": 2.711, "standard_error": 0.0, "cells": 5}, "youngs_modulus_gpa": {"mean": 281.484, "standard_error": 5.504, "cells": 5}, "mean_coordination": {"mean": 3.43, "standard_error": 0.024, "cells": 5}, "mean_bond_length_angstrom": {"mean": 1.59, "standard_error": 0.007, "cells": 5}, "formation_energy_ev_per_atom": {"mean": -0.102, "standard_error": 0.022, "cells": 5}, "pressure_gpa": {"mean": 12.295, "standard_error": 0.787, "cells": 5}, "neighbours": {"C": {"C": {"number": 2.885, "median_distance_angstrom": 1.487}, "H": {"number": 0.325, "median_distance_angstrom": 1.087}, "Si": {"number": 0.316, "median_distance_angstrom": 1.896}}, "H": {"C": {"number": 0.958, "median_distance_angstrom": 1.087}, "Si": {"number": 0.051, "median_distance_angstrom": 1.451}}, "O": {"Si": {"number": 2.034, "median_distance_angstrom": 1.627}}, "Si": {"C": {"number": 1.692, "median_distance_angstrom": 1.896}, "H": {"number": 0.092, "median_distance_angstrom": 1.451}, "O": {"number": 1.846, "median_distance_angstrom": 1.627}, "Si": {"number": 0.554, "median_distance_angstrom": 2.352}}}, "notes_on_the_results": {"remarks": ["1 of the 6 melts ended with crystallites or stacked layers, and is left out.", "Cell 2 gave no response to a field. Its ε∞ was very uneven or far too large, as a level in the gap can make it, and is left out.", "Cell 3 gave no response to a field. Its ε∞ was very uneven or far too large, as a level in the gap can make it, and is left out.", "Cell 4 gave no response to a field. Its ε∞ was very uneven or far too large, as a level in the gap can make it, and is left out.", "HSE06's highest filled and lowest empty levels at Γ, which may be a defect's, lie 0.63, 0.58, 0.70 eV apart in the cells. It puts the six levels on each side of the gap 0.62 eV further apart, on average, than r²SCAN does."]}, "run_times": ["melt and quenches on learned NEPs in LAMMPS, and an anneal on PET-MAD-S 1.6, 6 runs (113 to 120 atoms): 6,832 to 7,355 s each on 4 vCPUs (AMD EPYC).", "r²SCAN+rVV10 relaxation in VASP, 5 runs (113 to 120 atoms): 402 to 1,610 s each on 16 vCPUs (AMD EPYC).", "r²SCAN response to a field in VASP, 3 runs (113 to 119 atoms): 626 to 1,505 s each on 16 vCPUs (AMD EPYC, Intel Xeon).", "r²SCAN+rVV10 force constants in VASP, 3 runs (113 to 119 atoms): 425 to 790 s each on 16 vCPUs (AMD EPYC).", "r²SCAN+rVV10 elastic constants in VASP, 5 runs (113 to 120 atoms): 440 to 927 s each on 16 vCPUs (AMD EPYC, Intel Xeon).", "HSE06 levels in VASP, 3 runs (113 to 119 atoms): 79 to 106 s each on 16 vCPUs (AMD EPYC).", "r²SCAN optical spectrum in VASP, 3 runs (113 to 119 atoms): 290 to 328 s each on 16 vCPUs (AMD EPYC)."]}